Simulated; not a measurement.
{"formula": "C16H22N8NiO10", "space_group": "P-1", "property": "effective masses", "method": {"name": "r²SCAN+rVV10 without spin–orbit coupling or phonons, as the bare bands' conductivity masses, averaged over each edge's carriers at 300 K", "program": "The DFT code and BoltzTraP2 26.3.1"}, "notes": ["A carrier's mass is the harmonic mean over directions.", "The distance to the next band is the least at one k-point, among the states within 0.1 eV of the edge.", "A density-of-states mass is that of one band with both spins which would hold as many carriers.", "The moments are held in their order, which a real crystal may have lost at 300 K. Another order, even of nearly the same energy, can halve or double a heavy mass.", "Values are capped at 50 mₑ. A heavier mass is only rough, and the interpolation's noise can make it far too light.", "Coordinates of k are in the reciprocal axes of the conventional cell.", "The remaining notes are on the crystal's structure and ground state.", "Without a U, the gap in r²SCAN+rVV10 of a compound with moments on an open d shell can be several times too narrow.", "r²SCAN+rVV10 can choose the wrong magnetic order, or give one to a crystal that really has none."], "caution": "Some of these results are doubtful; see the notes after them.", "structure": {"cell": {"a": 7.38, "b": 7.385, "c": 10.656, "alpha": 95.58, "beta": 95.19, "gamma": 116.16}, "sites": [["Ni", "1a", 0, 0, 0], ["C", "2i", 0.019, 0.7193, 0.4006], ["C", "2i", 0.1021, 0.8475, 0.7531], ["C", "2i", 0.1098, 0.684, 0.2991], ["C", "2i", 0.1231, 0.7601, 0.5236], ["C", "2i", 0.3017, 0.6891, 0.3195], ["C", "2i", 0.3127, 0.7618, 0.5468], ["C", "2i", 0.3998, 0.6563, 0.2085], ["C", "2i", 0.4009, 0.7258, 0.4439], ["O", "2i", 0.1756, 0.2744, 0.9463], ["O", "2i", 0.2516, 0.9541, 0.0301], ["O", "2i", 0.3039, 0.6326, 0.0977], ["O", "2i", 0.4195, 0.7117, 0.8614], ["O", "2i", 0.4307, 0.346, 0.7709], ["N", "2i", 0.0382, 0.1304, 0.1881], ["N", "2i", 0.0316, 0.7989, 0.6279], ["N", "2i", 0.1562, 0.2096, 0.3895], ["N", "2i", 0.1961, 0.1671, 0.2791], ["H", "2i", 0.0306, 0.6537, 0.2029], ["H", "2i", 0.1298, 0.2848, 0.6158], ["H", "2i", 0.2267, 0.3996, 0.0084], ["H", "2i", 0.2442, 0.8583, 0.7982], ["H", "2i", 0.2426, 0.8332, 0.065], ["H", "2i", 0.278, 0.2943, 0.8884], ["H", "2i", 0.369, 0.0747, 0.0817], ["H", "2i", 0.3916, 0.7904, 0.6429], ["H", "2i", 0.3816, 0.6774, 0.9447], ["H", "2i", 0.4388, 0.5984, 0.8211], ["H", "2i", 0.4516, 0.2729, 0.5398]], "relaxed_in": "r²SCAN+rVV10", "starting_structure": "a measured one from the Crystallography Open Database"}, "values": {"electron_mass_mₑ": 8.2, "electron_masses_by_direction_mₑ": {"at 12° from a": 3.7, "at 13° from [01−1]": 18, "at 20° from [111]": 26}, "electron_density_of_states_mass_mₑ": 7.7, "effective_density_of_conduction_states_at_300_K_per_cm3": 5.4e+20, "conduction_bottom_at": "zone-boundary point k = (0, 0.5, −0.5)", "distance_to_the_next_conduction_band_of_its_spin_eV": 0.07, "distance_to_the_conduction_bottom_of_the_other_spin_eV": 0.0, "hole_mass_mₑ": "over 50", "hole_masses_by_direction_mₑ": {"at 5° from [1−10]": "over 50", "at 5° from [110]": "over 50", "at 3° from the normal to the ab plane": "over 50"}, "hole_density_of_states_mass_mₑ": 13, "effective_density_of_valence_states_at_300_K_per_cm3": 1.1e+21, "valence_top_at": "zone-boundary point k = (0.5, 0, −0.5)", "distance_to_the_next_valence_band_of_its_spin_eV": 0.13, "distance_to_the_valence_top_of_the_other_spin_eV": 0.06}, "ground_state": {"method": "r²SCAN+rVV10", "program": "dft", "energy_above_hull_meV_per_atom": 211, "magnetic_order": "ferromagnetic", "kind_of_order_is_decided_in_this_method": false}, "notes_on_the_results": {"notes": ["Holes, whose edge lies at the zone-boundary point k = (0.5, 0, −0.5): 66 mₑ at 5° from [1−10], 170 at 5° from [110] and 990 at 3° from the normal to the ab plane, with a harmonic mean of 140. Their density-of-states mass, that of one band with both spins which would hold as many carriers as all their valleys do, is 12.6 mₑ. At the edge's own wavevector, the next band of its spin lies 0.19 eV lower. Among the states within 0.1 eV of the edge, that vertical distance falls to about 0.13 eV. The other spin's edge lies about 0.06 eV lower.", "HSE06 puts the valence top at zone-boundary point k = (0, 0.5, −0.5), so the holes' masses may differ from these.", "The remaining notes are on the crystal's structure and ground state.", "The magnetic order is undecided, since the lowest states are too close to rank with confidence. The spins lie 7.4 Å or more apart and hardly couple, so they would be paramagnetic at all but the lowest temperatures."], "on_the_method": {"known_error": "We have no test on magnets or on crystals of molecules or on bands as narrow as its electrons' and holes', whose masses depend strongly on the functional, and whose real carriers often hop as small polarons."}}, "run_times": {"this_property": ["r²SCAN+rVV10 single point with band energies, 4 runs (57 atoms, 90 k-points, spin-polarised): from 58 s (bands at 62 k-points) to 4.1 min (bands at 320 k-points) on 16 vCPUs (Intel Xeon), summing to 11 min.", "BoltzTraP2, band interpolation and Boltzmann transport (57 atoms, 9 bands, 292 irreducible k-points): 5 s on 4 vCPUs (AMD EPYC).", "Together these used 2.8 vCPU-hours."]}}